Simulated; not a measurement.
{"formula": "TiNI", "space_group": "Pmmn", "property": "point defect", "of": {"defect": "I on N's site"}, "method": {"name": "HSE06 supercell at one k-point, with the atoms held where r²SCAN+rVV10 left them after a search in PBEsol, and corrected for its size", "program": "VASP 6.6.1, with our DFT code for the band gap and the permittivities, and pydefect 0.10.1 for the correction", "known_error": "This sort of defect wasn't checked systematically, but donors' levels deeper than 0.1 eV were 0.3 eV from measured ones on average, and anion vacancies' 0.5 eV; those tests had no host whose gap r²SCAN closes."}, "notes": ["Only the nearest neighbours are listed, so longer bonds may be left out."], "caution": "Some of these results are doubtful; see the notes after them.", "values": {"host_band_gap_eV": 0.55, "stable_charges": null, "transition_levels": [{"charges": "+2/+1", "above_valence_band_eV": null, "below_conduction_band_eV": null}, {"charges": "+1/0", "above_valence_band_eV": null, "below_conduction_band_eV": null}]}, "structure": {"origin_choice": 2, "cell": {"a": 3.521, "b": 3.928, "c": 9.026}, "sites": [["Ti", "2a", 0.25, 0.25, 0.0777], ["N", "2b", 0.25, 0.75, 0.0342], ["I", "2b", 0.25, 0.75, 0.6796]], "relaxed_in": "r²SCAN+rVV10", "starting_structure": "a measured one from the Crystallography Open Database"}, "ground_state": {"method": "r²SCAN+rVV10", "program": "our DFT code", "energy_above_hull_meV_per_atom": 0, "magnetic_order": "none"}, "notes_on_the_results": {"notes": ["Charges from +2 to 0 were calculated, in a supercell of 48 atoms whose images lie 10.6 Å apart. There, at one mean-value k-point, away from Γ, VASP relaxed ten defect structures with PBEsol, and then, with r²SCAN+rVV10, the best at each charge that the defect held. A relaxation stops, often at its first step in the second functional, once it is predicted to gain under 4 meV more in the first or 8 meV in the second, and that gain is counted. One that runs out of steps may have up to 50 meV left. The size correction (after Kumagai and Oba) uses a static permittivity of 7 to 73 by axis, from our DFT code's perturbation theory with r²SCAN. That functional gives this crystal a direct gap of only 0.07 eV, so the permittivity is a rough one, from a coarse k-mesh that avoids the points of high symmetry.", "VASP then ran HSE06 on two of the defect's structures and on the perfect cell, with the atoms held. Those are the states that were stable in r²SCAN or might become so, and the hybrid hasn't tested any other charge. The valence-band top is the perfect cell's highest level, moved by r²SCAN's step from its k-point to the true top, and the gap of 0.5 eV is HSE06's by our DFT code. Spin–orbit coupling is left out, and may narrow that gap by up to a few tenths of an eV.", "As the Fermi level rises through the gap, the defect's charge seems to go from +2 to +1, then 0. (+2/+1) isn't settled: at a charge of +1, not every starting structure settled in the search for a distortion that traps its electron. (+1/0) isn't settled: at a charge of +1, not every starting structure settled in the search for a distortion that traps its electron. It isn't known whether the defect can turn negative.", "Counting from the valence-band top, the study from r²SCAN+rVV10's energies, in the same gap, has (+2/+1) not settled; (+1/0) not settled. Not all of that study's levels are settled.", "At a charge of +2, it has 3 Ti at 2.61 to 3.17 Å, where N had 4 Ti at 2.00 to 2.03 Å (of which 1 Ti is now 3.42 Å away), and lies 1.7 Å off the site.", "In HSE06 some of the charge is in a band at a charge of +1, so that state is left out.", "These further numbers aren't settled. A state at a charge of +1 isn't counted, since some of the charge is in a band. If it is counted, then by HSE06's own states, at +2 and +1, (+2/+1) lies 0.18 eV inside the conduction band. The energy of so spread an electron depends on the cell. At its one k-point, the perfect crystal's lowest empty level lies 0.50 eV above the conduction-band bottom, and the electron gains up to 0.13 eV by exchange with itself.", "The remaining notes are on the crystal's structure and ground state.", "In r²SCAN+rVV10, a gap as narrow as this crystal's is often half the real one, or less."]}, "run_times": {"this_property": ["Our DFT code, r²SCAN single point, 2 runs (6 atoms): 8 s (80 k-points) and 13 s (720 k-points) on 4 vCPUs (AMD EPYC).", "Our DFT code, r²SCAN single point with band energies (6 atoms, 336 k-points, bands at 303 k-points): 7 s on 16 vCPUs (AMD EPYC).", "Our DFT code, r²SCAN single point with band energies, 2 runs (6 atoms, 336 k-points): 9 s (bands at 4 k-points) and 14 s (bands at 15 k-points) on 4 vCPUs (AMD EPYC).", "Our DFT code, HSE06 single point with band energies, 2 runs (6 atoms, 120 k-points): 52 s (bands at 2 k-points) and 69 s (bands at 4 k-points) on 16 vCPUs (AMD EPYC).", "Our DFT code, HSE06 single point (6 atoms, 120 k-points): 35 s on 16 vCPUs (AMD EPYC).", "Our DFT code, r²SCAN single point with band energies (6 atoms, 160 k-points, bands at 4 k-points): 9 s on 4 vCPUs (AMD EPYC).", "Our DFT code, r²SCAN DFPT permittivity and Born charges with their ground state (6 atoms, 64 k-points): 3.2 min on 4 vCPUs (AMD EPYC).", "Our DFT code, r²SCAN DFPT Γ-point phonons with their ground state (6 atoms, 64 k-points): 6.9 min on 4 vCPUs (AMD EPYC).", "pydefect, finite-size charge corrections, 8 runs: 2 to 4 s each on 4 vCPUs, summing to 18 s.", "Its runs, timed or not, include those on the perfect crystal, and the semilocal search for the defect's structures."]}}